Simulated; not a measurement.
{"formula": "C18F16", "space_group": "P-1", "property": "refractive index and optical absorption", "method": {"name": "r²SCAN+rVV10 by independent particles, moved to HSE06's gap, without excitons, local fields, phonons or spin–orbit coupling", "program": "dft", "known_error": "In our tests on three crystals of molecules or rare-gas atoms the refractive index was 6 to 9% too high, partly because their relaxed cells are denser than the measured ones."}, "notes": ["Local fields, which are strong in a molecule or a molecular ion, would lower the index most along its bonds, and can halve the birefringence.", "The onsets rest on HSE06's gap, which is too narrow in such crystals, and leave out excitons, which lower a real edge and so take back much of that error, or reverse it. In our two tests, that gap lay 0.3 and 0.4 eV above the measured edge of absorption.", "Coordinates of k are in the reciprocal axes of the conventional cell.", "The remaining notes are on the crystal's structure and ground state.", "In a crystal of molecules, the gap in r²SCAN+rVV10 was typically 35 to 45% narrower than by G₀W₀ in our tests."], "caution": "Some of these results are doubtful; see the notes after them.", "values": {"refractive_index_at_long_wavelengths": 1.7, "electronic_permittivity": 2.88, "refractive_index_at_589_nm": 1.75, "refractive_index_at_589_nm_by_polarisation": {"at 40° from c": 1.58, "at 35° from a": 1.71, "at 43° from b": 1.93}, "birefringence_at_long_wavelengths": 0.305, "birefringence_at_589_nm": 0.355, "abbe_number": 18, "onset_of_direct_absorption_at_1_per_μm_eV": 4.07, "onset_above_band_gap_eV": 0.53, "onset_of_direct_absorption_at_10_per_μm_eV": 4.16, "direct_absorption_at_589_nm_per_μm": 0, "efficiency_of_an_ideal_solar_cell_0.5_μm_thick_by_direct_absorption_percent": 0.2}, "structure": {"cell": {"a": 5.386, "b": 9.289, "c": 9.191, "alpha": 67.66, "beta": 73.32, "gamma": 75.63}, "sites": [["C", "2i", 0.063, 0.2477, 0.0166], ["C", "2i", 0.0793, 0.3563, 0.2121], ["C", "2i", 0.1402, 0.7078, 0.6841], ["C", "2i", 0.155, 0.8188, 0.8813], ["C", "2i", 0.1812, 0.3347, 0.0638], ["C", "2i", 0.1649, 0.8124, 0.3814], ["C", "2i", 0.2509, 0.6843, 0.5261], ["C", "2i", 0.2539, 0.7954, 0.7338], ["C", "2i", 0.4191, 0.5594, 0.5087], ["F", "2i", 0.0975, 0.1666, 0.6004], ["F", "2i", 0.1576, 0.2308, 0.8732], ["F", "2i", 0.1944, 0.4426, 0.2532], ["F", "2i", 0.2259, 0.9509, 0.3641], ["F", "2i", 0.2694, 0.9031, 0.9243], ["F", "2i", 0.2764, 0.7808, 0.2454], ["F", "2i", 0.3881, 0.3997, 0.9644], ["F", "2i", 0.4646, 0.8583, 0.6388]], "relaxed_in": "r²SCAN+rVV10", "starting_structure": "a measured one from the Crystallography Open Database"}, "ground_state": {"method": "r²SCAN+rVV10", "program": "dft", "energy_above_hull_meV_per_atom": 340, "magnetic_order": "none"}, "notes_on_the_results": {"notes": ["Every transition is moved up by 0.91 eV, which makes the least direct gap 3.54 eV, as in HSE06. That is also its band gap, to within 0.02 eV.", "The transition across r²SCAN+rVV10's least direct gap, at the zone-boundary point k = (0, 0.5, 0.5), is forbidden or nearly so: its Kane energy 2|p|²/m is under 0.01 eV. The first transition at that point whose mean Kane energy is 1 eV or more lies 1.02 eV higher.", "Direct absorption that is under 1 per μm, but can still matter in a thick piece, begins at the least direct gap of 3.54 eV.", "Some polarisation reaches 1 per μm at 3.97 eV, but from 4.28 to 4.47 eV none does, and only at 5.68 eV do they all. The first polarisation lies at 47° from c and the last at 59° from b, 77° apart. In between, the strongest absorption falls back to 0.00 per μm, at 4.38 eV.", "Up to 11 eV, the mean ε₂, smoothed by 0.1 eV, has 5 peaks, of which the lowest in energy and the most prominent are 6.8 at 4.6 eV, 3.8 at 5.7 eV, 5.7 at 6.2 eV and 0.87 at 7.5 eV.", "A weaker band lies below the main absorption, and the onset at 1 per μm may be either's.", "The remaining notes are on the crystal's structure and ground state.", "Its volume ends 9% smaller than in the measured structure from which it began. The calculation leaves out thermal and zero-point expansion."]}, "run_times": {"this_property": ["HSE06 single point (34 atoms, 32 k-points): 22 s on 32 vCPUs (Intel Xeon).", "r²SCAN+rVV10 single point with independent-particle optics (34 atoms, 54 k-points, 184 bands, k·p interpolation between the k-points): 31 s on 16 vCPUs (AMD EPYC).", "r²SCAN+rVV10 single point with independent-particle optics (34 atoms, 54 k-points, 1 k-point for the optics, 51 empty bands): 24 s on 16 vCPUs (AMD EPYC).", "Together these used 26 vCPU-minutes."]}}